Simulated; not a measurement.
{"formula": "Li2TiGeO5", "space_group": "P4/nmm", "property": "formation and cohesive energy", "units": {"formation energy": "eV per atom", "cohesive energy": "eV per atom"}, "notes": ["These energies are for 0 K, without zero-point motion, and without spin–orbit coupling unless their method names it.", "The starting structure is a calculated one from the Materials Project, with 18 atoms in the primitive cell.", "A method without structure_from relaxed the crystal itself. Its time sums all of its runs on this crystal, with any search of magnetic orders. A method with structure_from starts from that ground state, whose runs its time leaves out, and so does one with relaxed_again_from, which then relaxes the crystal by its own method. Runs on elements and free atoms, which many crystals share, are mostly left out too. Machines differ, so like runs' times can differ severalfold. K-points are counted before symmetry."], "calculated": {"the local density approximation": [{"method": "LDA", "program": "dft", "notes": ["Its PAW files were made for PBE, and in tests two programs' LDA formation energies typically differed by 0.01 eV per atom, and by 0.02 in oxides."], "values": {"formation energy": -2.619}, "vCPU_hours": 0.057, "longest_run": "LDA single point with band energies (18 atoms, 48 k-points, bands at 60 k-points): 12 s on 4 vCPUs (Intel Xeon)"}], "GGAs": [{"method": "BLYP", "program": "dft", "values": {"formation energy": -2.437}, "vCPU_hours": 0.057, "longest_run": "BLYP relaxation (18 atoms, 48 k-points, 7 steps): 16 s on 4 vCPUs (Intel Xeon)"}, {"method": "PBE", "program": "dft", "values": {"formation energy": -2.326}, "vCPU_hours": 0.057, "longest_run": "PBE single point (18 atoms, 180 k-points): 12 s on 4 vCPUs (Intel Xeon)"}, {"method": "PBEsol", "program": "dft", "values": {"formation energy": -2.385}, "vCPU_hours": 0.068, "longest_run": "PBEsol single point with band energies (18 atoms, 48 k-points, bands at 60 k-points): 12 s on 4 vCPUs (Intel Xeon)"}, {"method": "revPBE", "program": "dft", "values": {"formation energy": -2.2}, "vCPU_hours": 0.062, "longest_run": "revPBE relaxation (18 atoms, 48 k-points, 7 steps): 15 s on 4 vCPUs (Intel Xeon)"}, {"method": "RPBE", "program": "dft", "values": {"formation energy": -2.193}, "vCPU_hours": 0.062, "longest_run": "RPBE single point with band energies (18 atoms, 48 k-points, bands at 54 k-points): 14 s on 4 vCPUs (Intel Xeon)"}], "GGAs with dispersion forces": [{"method": "PBE+D3", "program": "dft", "values": {"formation energy": -2.38}, "vCPU_hours": 0.071, "longest_run": "PBE+D3 relaxation (18 atoms, 48 k-points, 7 steps): 14 s on 4 vCPUs (Intel Xeon)"}, {"method": "revPBE+D3", "program": "dft", "values": {"formation energy": -2.307}, "vCPU_hours": 0.067, "longest_run": "revPBE+D3 relaxation (18 atoms, 48 k-points, 7 steps): 14 s on 4 vCPUs (Intel Xeon)"}], "meta-GGAs": [{"method": "r²SCAN", "program": "dft", "values": {"formation energy": -2.53, "cohesive energy": 5.41}, "vCPU_hours": 0.076, "longest_run": "r²SCAN single point (18 atoms, 48 k-points, spin-polarised): 15 s on 4 vCPUs (Intel Xeon)", "notes_on_the_results": {"notes": ["Its formation energy is from bcc Li (space group Im-3m), ω-Ti (space group P6/mmm, lower in r²SCAN than its usual form), Ge (space group Fd-3m) and O₂ molecules."]}}, {"method": "r²SCAN+D3", "program": "dft", "values": {"formation energy": -2.56}, "vCPU_hours": 0.08, "longest_run": "r²SCAN+D3 single point with band energies (18 atoms, 48 k-points, bands at 60 k-points): 17 s on 4 vCPUs (Intel Xeon)"}, {"method": "r²SCAN+D4", "program": "dft", "values": {"formation energy": -2.569}, "vCPU_hours": 0.087, "longest_run": "r²SCAN+D4 single point (18 atoms, 48 k-points, spin-polarised): 16 s on 4 vCPUs (Intel Xeon)"}, {"method": "r²SCAN+rVV10", "program": "dft", "values": {"formation energy": -2.568, "cohesive energy": 5.51}, "vCPU_hours": 0.088, "longest_run": "r²SCAN+rVV10 single point (18 atoms, 48 k-points, spin-polarised): 16 s on 4 vCPUs (Intel Xeon)", "notes_on_the_results": {"notes": ["Its formation energy is from bcc Li (space group Im-3m), ω-Ti (space group P6/mmm, lower in r²SCAN+rVV10 than its usual form), Ge (space group Fd-3m) and O₂ molecules."]}}], "hybrid functionals": [{"method": "B3LYP", "program": "dft", "values": {}, "vCPU_hours": 0.52, "longest_run": "B3LYP relaxation (18 atoms, 16 k-points, 7 steps): 84 s on 16 vCPUs (Intel Xeon)"}, {"method": "HSE06", "program": "dft", "values": {"formation energy": -2.428}, "vCPU_hours": 0.32, "longest_run": "HSE06 relaxation (18 atoms, 16 k-points, 6 steps): 33 s on 16 vCPUs (AMD EPYC)", "notes_on_the_results": {"notes": ["Its formation energy is from bcc Li (space group Im-3m), ω-Ti (space group P6/mmm, ferrimagnetic in the lowest state that our search found in HSE06, unlike the real metal; HSE06 puts this form 38 meV per atom lower than hcp Ti), Ge (space group Fd-3m) and O₂ molecules."]}}, {"method": "HSE06+D3", "program": "dft", "values": {"formation energy": -2.474}, "vCPU_hours": 0.71, "longest_run": "HSE06+D3 relaxation (18 atoms, 16 k-points, 7 steps): 94 s on 16 vCPUs (Intel Xeon)", "notes_on_the_results": {"notes": ["Its formation energy is from bcc Li (space group Im-3m), ω-Ti (space group P6/mmm, ferrimagnetic in the lowest state that our search found in HSE06+D3, unlike the real metal; HSE06+D3 puts this form 37 meV per atom lower than hcp Ti), Ge (space group Fd-3m) and O₂ molecules."]}}, {"method": "HSEsol", "program": "dft", "values": {"formation energy": -2.491}, "vCPU_hours": 1.3, "longest_run": "HSEsol relaxation (18 atoms, 16 k-points, 6 steps): 3.8 min on 16 vCPUs (Intel Xeon)", "notes_on_the_results": {"notes": ["Its formation energy is from bcc Li (space group Im-3m), ω-Ti (space group P6/mmm, ferrimagnetic in the lowest state that our search found in HSEsol, unlike the real metal; HSEsol puts this form 27 meV per atom lower than hcp Ti), Ge (space group Fd-3m) and O₂ molecules."]}}, {"method": "PBE0", "program": "dft", "values": {}, "vCPU_hours": 0.44, "longest_run": "PBE0 single point with band energies (18 atoms, 45 k-points, bands at 5 k-points): 52 s on 16 vCPUs (Intel Xeon)"}, {"method": "r²SCAN0", "program": "dft", "values": {}, "vCPU_hours": 0.31, "longest_run": "r²SCAN0 relaxation (18 atoms, 16 k-points, 8 steps): 26 s on 16 vCPUs (AMD EPYC)"}, {"method": "r²SCANh", "program": "dft", "values": {}, "vCPU_hours": 0.29, "longest_run": "r²SCANh single point with band energies (18 atoms, 45 k-points, bands at 5 k-points): 23 s on 16 vCPUs (Intel Xeon)"}]}}